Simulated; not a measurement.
{"formula": "LaAl4Am3O12", "space_group": "C2", "property": "electric field gradients and quadrupole couplings", "method": {"name": "r²SCAN", "program": "dft", "known_error": "In our tests on 74 crystals, none a known magnet or with a U, 83 quadrupole couplings lay typically 10% from the measured ones, but small ones can be far off, and in four salts with nearly degenerate d orbitals Fe's Mössbauer splittings were mostly 1.6 to 3 times too large."}, "notes": ["The gradients are for atoms at rest. Vzz is the tensor's principal value of largest size. A coupling is the size of eQVzz/h, for the isotope's tabulated quadrupole moment Q (Stone, IAEA, INDC(NDS)-0833, 2021). A site's number counts its element's sites in the structure's order.", "Spin–orbit coupling is left out, which can move the gradients at and beside Am. In our tests it moved some heavy elements' by next to nothing, and Bi's in Bi₂Se₃ by over half.", "The gradients are those of the magnetic state, whose order, uneven filling of the orbitals or slight distortion can give a site a gradient or an asymmetry that the structure's symmetry forbids. Where it makes a site's atoms differ, the largest is given. An NQR line leaves out the hyperfine field of that order, which would split it.", "The remaining notes are on the crystal's structure and ground state.", "Nearly all the compounds of Am from which the hull is built are copies of like elements' compounds, so a missing competing phase is likelier than usual.", "A partly filled 5f shell has several states in r²SCAN, and a calculation can end in one that is up to 0.1 eV per atom above the lowest, with another gap and another ranking of the magnetic orders. An order of the 5f electrons can distort a crystal far more here than it really does: in our tests it strained a cubic one by 3.5%. In our tests against measurement, r²SCAN bound trivalent americium too weakly, by about 0.8 eV for each Am atom, and tetravalent by 0.4. So it can make americium divalent where it really isn't.", "The ground state's moments on americium are the spins alone, without the orbital moments that spin–orbit coupling brings. In trivalent americium, the usual kind, the orbital moment cancels the spin, so americium may really have no moment.", "r²SCAN puts the filled 5f levels of americium too high and the empty ones too low, so the real gap may be much wider than r²SCAN's, as it was by 1.5 to 2 eV in our tests of three dioxides.", "r²SCAN can choose the wrong magnetic order, or give one to a crystal that really has none."], "caution": "Some of these results are doubtful; see the notes after them.", "values": {"sites": {"La": {"Vzz_1e21_V_per_m2": 6.82, "asymmetry": 0.73, "isotope": "139La", "quadrupole_coupling_size_MHz": 34.0, "highest_NQR_line_MHz": 6.87}, "Al1": {"Vzz_1e21_V_per_m2": -0.63, "asymmetry": 0.4, "Vzz_axis": "towards a neighbouring O", "isotope": "27Al", "quadrupole_coupling_size_MHz": 2.24, "highest_NQR_line_MHz": 0.653}, "Al2": {"Vzz_1e21_V_per_m2": -0.31, "asymmetry": 0.48, "Vzz_axis": "towards a neighbouring O", "isotope": "27Al", "quadrupole_coupling_size_MHz": 1.12, "highest_NQR_line_MHz": 0.321}, "Am1": {"Vzz_1e21_V_per_m2": null}, "Am2": {"Vzz_1e21_V_per_m2": null}, "O1": {"Vzz_1e21_V_per_m2": 2.35, "asymmetry": 0.89, "isotope": "17O", "quadrupole_coupling_size_MHz": 1.45, "highest_NQR_line_MHz": 0.392}, "O2": {"Vzz_1e21_V_per_m2": 2.09, "asymmetry": 0.79, "isotope": "17O", "quadrupole_coupling_size_MHz": 1.29, "highest_NQR_line_MHz": 0.354}, "O3": {"Vzz_1e21_V_per_m2": 1.66, "asymmetry": 0.93, "isotope": "17O", "quadrupole_coupling_size_MHz": 1.03, "highest_NQR_line_MHz": 0.275}, "O4": {"Vzz_1e21_V_per_m2": 1.49, "asymmetry": 0.49, "isotope": "17O", "quadrupole_coupling_size_MHz": 0.924, "highest_NQR_line_MHz": 0.266}, "O5": {"Vzz_1e21_V_per_m2": 1.43, "asymmetry": 0.48, "isotope": "17O", "quadrupole_coupling_size_MHz": 0.885, "highest_NQR_line_MHz": 0.255}, "O6": {"Vzz_1e21_V_per_m2": -1.9, "asymmetry": 0.93, "isotope": "17O", "quadrupole_coupling_size_MHz": 1.17, "highest_NQR_line_MHz": 0.314}, "O7": {"Vzz_1e21_V_per_m2": 2.21, "asymmetry": 0.36, "isotope": "17O", "quadrupole_coupling_size_MHz": 1.37, "highest_NQR_line_MHz": 0.401}}}, "structure": {"cell": {"a": 9.163, "b": 5.372, "c": 9.154, "beta": 108.86}, "sites": [["La", "2a", 0, 0, 0], ["Al", "4c", 0.1243, 0.9987, 0.3757], ["Al", "4c", 0.1259, 0.4991, 0.8744], ["Am", "2b", 0, 0.5013, 0.5], ["Am", "4c", 0.2498, 0.4947, 0.2518], ["O", "2a", 0, 0.5486, 0], ["O", "2b", 0, 0.0565, 0.5], ["O", "4c", 0.0146, 0.2536, 0.2395], ["O", "4c", 0.0173, 0.7497, 0.7337], ["O", "4c", 0.2331, 0.7459, 0.5143], ["O", "4c", 0.2382, 0.2538, 0.016], ["O", "4c", 0.2475, 0.9414, 0.2495]], "relaxed_in": "r²SCAN", "starting_structure": "a guess, made by putting other elements into another crystal's structure, with its cell estimated from like compounds, by learned potentials and a fit to DFT's volumes"}, "ground_state": {"method": "r²SCAN", "program": "dft", "energy_above_hull_meV_per_atom": 15, "magnetic_order": "ferrimagnetic", "kind_of_order_is_decided_in_this_method": false}, "notes_on_the_results": {"notes": ["In 10²¹ V/m², Vzz comes out as −19.0 (asymmetry 0.40) at Am1 and −17.1 (asymmetry 0.70) at Am2. That isn't given as a value, since the f shell may be partly filled, and this calculation can't be relied on for which of its orbitals are filled.", "By Löwdin's projections, Al1's p orbital along the axis of Vzz holds 0.45 electrons, and the two across it 0.44 each on average; Al2's p orbital along the axis of Vzz holds 0.45 electrons, and the two across it 0.45 each on average. These counts move charge from anions to cations, so they compare only between sites with like neighbours, and to about 0.03 electron. In our tests an imbalance of under 0.2 electron followed the gradient poorly.", "Where the asymmetry is near 1, Vzz's sign and axis say little.", "The remaining notes are on the crystal's structure and ground state.", "The crystal's relaxation began in space group R32 with 20 atoms in the primitive cell, and didn't keep that symmetry.", "The magnetic order is undecided, since the lowest states are too close to rank with confidence."]}, "run_times": {"this_property": ["r²SCAN single point with electric field gradients (20 atoms, 196 k-points, spin-polarised): 1.7 min on 16 vCPUs (Intel Xeon).", "r²SCAN single point (20 atoms, 196 k-points, spin-polarised): 1.8 min on 16 vCPUs (Intel Xeon).", "Together these used 55 vCPU-minutes."]}}